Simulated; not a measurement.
{"formula": "Ti3AgN", "space_group": "Pm-3m", "property": "orbital make-up of the electronic states", "method": {"name": "r²SCAN, with Löwdin's projections of the states", "program": "our DFT code", "known_error": "In our tests on 61 crystals, our DFT code and VASP agreed within 0.05 eV on a centre and 1 point on a share nine times in ten, but another choice of orbitals often changes a share by 10 to 60% of itself, and typically moves a centre by 0.1 eV, or by 0.3 for an early metal's d and 0.7 for a metal's p."}, "notes": ["Our DFT code projects the states on free atoms' orbitals, made orthogonal by Löwdin's method, and our own script averages over energy, so counts and shares are approximate.", "A shell's centre is the mean energy of the middle 80% of its filled states, over all its element's atoms, and its marks are the means around their 10% and 90% points. Its count includes its share of the bonds, so a formally empty shell has one too.", "What a shell has below the lowest energy that is counted, as in the 2s bands of N, O and F, is left out, so its count can be short.", "Energies are from the Fermi level, and states are counted down to −12 eV. A shell may have gaps between its marks, so its centre is a mean and needn't be a level. Weight in a distant band can pull a mark far out, and the centre too.", "Densities of states are of both spins, and are converged to about 5%, except beside narrow peaks and in dips. Those at the Fermi level are averaged over about 0.1 eV, so beside a steep edge they take in its tail.", "The rest of the states lies in shells that aren't named, such as most elements' outer s, or in no orbital, as between the atoms. Most metals' empty p shells aren't projected on, so their neighbours' counts and shares take in part of that weight."], "caution": "The crystal's structure or ground state is in some doubt; see the notes after the results.", "structure": {"cell": {"a": 4.134}, "sites": [["Ti", "3c", 0, 0.5, 0.5], ["Ag", "1a", 0, 0, 0], ["N", "1b", 0.5, 0.5, 0.5]], "relaxed_in": "r²SCAN", "starting_structure": "a calculated one, made by putting other elements into a structure from the Materials Project or the Crystallography Open Database and relaxing it with the learned potential PET-OMat"}, "values": {"filled_shells": {"Ti 3d": {"electrons_per_atom": 2.8, "centre_eV": -2.03, "lower_mark_eV": -5.8, "upper_mark_eV": -0.4}, "Ag 4d": {"electrons_per_atom": 9.7, "centre_eV": -5.33, "lower_mark_eV": -5.7, "upper_mark_eV": -4.7}, "N 2p": {"electrons_per_atom": 4.2, "centre_eV": -5.49, "lower_mark_eV": -6.7, "upper_mark_eV": -4.2}}, "states_at_the_fermi_level_per_eV_per_atom": 0.49, "mean_states_per_eV_per_atom_in_ranges_from_the_fermi_level": {"−1.5 to 0 eV": 0.81, "−0.3 to 0 eV": 0.42, "0 to 0.3 eV": 1.02, "0 to 1.5 eV": 1.02}, "shares_at_the_fermi_level_percent": {"Ti 3d": 93, "Ag 4d": 4, "N 2p": 1, "the rest": 3}, "states_at_the_fermi_level_per_eV_per_atom_of_its_element": {"Ti 3d": 0.76, "Ag 4d": 0.09, "N 2p": 0.027}}, "ground_state": {"method": "r²SCAN", "program": "our DFT code", "energy_above_hull_meV_per_atom": 30, "magnetic_order": "antiferromagnetic"}, "notes_on_the_results": {"notes": ["Within 1.5 eV of the Fermi level the density of states, per eV and atom and averaged over about 0.1 eV, is highest (1.57) at −1.05 eV. It stays above half of that from −1.38 to −0.78 eV. Within 1.5 eV of the Fermi level it is lowest (0.40) at −0.15 eV.", "The remaining notes are on the crystal's structure and ground state.", "Only some starts reach its moments, and DFT often gives such a metal moments that the real one lacks, so this one's may not be real."]}, "run_times": {"this_property": ["Our DFT code, r²SCAN single point with density of states (10 atoms, 8×8×8 k-mesh, 14×14×14 k-mesh for the density of states, spin-polarised): 40 s on 16 vCPUs (AMD EPYC)."]}}